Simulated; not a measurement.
{"formula": "V3Si", "space_group": "Pm-3n", "property": "relaxed structure and ground state", "method": {"name": "PBE+D3", "program": "dft", "in_general": "The crystal is relaxed with density functional theory in a plane-wave PAW code, using PBE+D3, with spin. That is PBE, a GGA functional, with the D3(BJ) correction for dispersion forces. DFT starts from a learned potential's guess (PET-MAD or PET-OMat) where that lies near the starting structure, and from the starting structure too where the guess goes far. A few collinear magnetic orders are tried wherever a moment survives, and the relaxation keeps the starting symmetry unless such an order lowers it. All this is at 0 K, for perfectly ordered crystals, without zero-point energy, spin–orbit coupling or a Hubbard U."}, "structure": {"cell": {"a": 4.634}, "sites": [["V", "6c", 0.25, 0, 0.5], ["Si", "2a", 0, 0, 0]], "relaxed_in": "PBE+D3", "starting_structure": "a measured one from the Crystallography Open Database", "before_relaxation": {"space_group": "Pm-3n", "cell": {"a": 4.732}, "sites": [["V", "6c", 0.25, 0, 0.5], ["Si", "2a", 0, 0, 0]]}}, "values": {"volume_Å3_per_atom": 12.44, "density_g_per_cm3": 6.04, "formation_energy_eV_per_atom": -0.524, "band_gap_eV": 0.0, "magnetic_order": "none"}, "measured": ["Measured at an unlisted temperature: a = 4.732 Å (Kitchingman et al., Journal of Applied Crystallography 12, 473, 1979; COD 2300555). The relaxed volume is 6.1% smaller."], "notes_on_the_results": {"notes": ["Relaxed V₃Si: space group Pm-3n, 8 atoms in the primitive cell, 12.44 Å³ per atom, 6.04 g/cm³", "Neighbours: V has 10 V (2 at 2.32 and 8 at 2.84 Å) and 4 Si at 2.59 Å. Si has 12 V at 2.59 Å [icosahedron].", "Formation energy: −0.524 eV per atom, from bcc V (space group Im-3m) and Si (space group Fd-3m).", "Magnetism: no moments. No lower state came from starting with parallel or opposed spins.", "Band gap (PBE+D3): none, so it is a metal. The density of states at the Fermi level, averaged over about 0.1 eV, is 1.84 per eV per atom."]}, "run_times": {"this_calculation": ["PBE+D3 single point, 12 runs: from 2 s (8 atoms, 500 k-points, light settings) to 2.2 min (16 atoms, 250 k-points, spin-polarised, light settings) on 4 vCPUs, summing to 5.2 min.", "PBE+D3 relaxation (8 atoms, 500 k-points, 4 steps): 8 s on 4 vCPUs (AMD EPYC).", "PBE+D3 single point with band energies, 2 runs (8 atoms, 500 k-points, bands at 85 k-points): 6 to 7 s each on 4 vCPUs.", "s-dftd3, D3 dispersion energies at several volumes (8 atoms): 1 s on 4 vCPUs (AMD EPYC).", "Together these used 22 vCPU-minutes."]}}